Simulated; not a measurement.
{"formula": "RbKCd3O4", "space_group": "Cm", "property": "spin–orbit splittings at the band edges", "method": {"name": "r²SCAN with spin–orbit coupling", "program": "dft", "known_error": "In our tests on 11 semiconductors with no atom heavier than tellurium, r²SCAN's split-off energies were typically 5% under the measured ones (in Carrier and Wei, arXiv:cond-mat/0403409), while its gaps are usually too narrow, and its spin splittings have had only one test against measurement (Sakano et al., arXiv:1205.3005)."}, "notes": ["The bands, and so the gap, were made self-consistent with spin–orbit coupling, with no atom moved.", "The remaining notes are on the crystal's structure and ground state.", "The gap of an oxide of Zn, Cd, In or tetravalent Sn in r²SCAN is often half the real one."], "structure": {"cell": {"a": 12.614, "b": 3.731, "c": 9.218, "beta": 129.33}, "sites": [["Rb", "2a", 0, 0, 0], ["K", "2a", 0.353, 0, 0.5212], ["Cd", "2a", 0.1677, 0, 0.795], ["Cd", "2a", 0.5865, 0, 0.3858], ["Cd", "2a", 0.7886, 0, 0.1493], ["O", "2a", 0.1455, 0, 0.5449], ["O", "2a", 0.3699, 0, 0.1146], ["O", "2a", 0.6013, 0, 0.8419], ["O", "2a", 0.7022, 0, 0.2839]], "relaxed_in": "r²SCAN", "starting_structure": "a calculated one, made by putting other elements into a structure from the Materials Project or the Crystallography Open Database and relaxing it with the learned potential PET-OMat"}, "values": {"r²SCAN_gap_without_the_coupling_eV": 0.82, "r²SCAN_gap_with_the_coupling_eV": 0.82, "valence_top_at": "Γ", "conduction_bottom_at": "Γ", "valence_spin_splitting_meV": 1, "valence_spin_splitting_coefficient_α_eV_Å": "under 0.05", "conduction_spin_splitting_meV": 0, "conduction_spin_splitting_coefficient_α_eV_Å": "under 0.05"}, "ground_state": {"method": "r²SCAN", "program": "dft", "energy_above_hull_meV_per_atom": 34, "magnetic_order": "none"}, "notes_on_the_results": {"notes": ["Without the coupling, neither edge is a threefold level that lies clear of the other bands, so no split-off energy is given.", "Spins at the valence edge: the band's two branches lie within 1 meV of each other. Near Γ they have no splitting that is linear in k, or one with a coefficient under 0.05 eV Å. The fit gives about 0.030, which is too small to be resolved here.", "Spins at the conduction edge: the band's two branches lie within 1 meV of each other. Near Γ they have no splitting that is linear in k, or one with a coefficient under 0.05 eV Å. The fit gives about 0.041, which is too small to be resolved here."]}, "run_times": {"this_property": ["r²SCAN+SOC single point with band energies (9 atoms, 108 k-points, with a search for the band edges over many further k-points): 46 s on 16 vCPUs (Intel Xeon)."]}}